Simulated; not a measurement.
{"formula": "BaSrMgSi2O7", "space_group": "P2_1", "property": "band gap under pressure", "method": {"name": "r²SCAN, from cells of slightly less and more volume with the shape and atoms relaxed, at 0 K", "program": "dft", "known_error": "In our tests of r²SCAN on nine mostly stiff crystals without moments, the gap's dE/d ln V was on average 1.0 eV from the measured one and its dE/dP 7 meV per GPa, though a soft crystal's error per GPa can be many times that."}, "notes": ["The remaining notes are on the crystal's structure and ground state.", "The gap in r²SCAN is typically 20 to 30% too narrow, by our tests."], "values": {"gap_slope_with_pressure_meV_per_GPa": 57.2, "gap_slope_with_log_volume_eV": -5.25, "least_direct_gap_slope_with_log_volume_eV": -5.09, "hydrostatic_bulk_modulus_GPa": 91.8}, "structure": {"cell": {"a": 5.275, "b": 8.122, "c": 8.126, "beta": 90.91}, "sites": [["Ba", "2a", 0.0131, 0, 0.0881], ["Sr", "2a", 0.0042, 0.6662, 0.4162], ["Mg", "2a", 0.4979, 0.8335, 0.747], ["Si", "2a", 0.4446, 0.4708, 0.6016], ["Si", "2a", 0.4562, 0.1952, 0.8767], ["O", "2a", 0.2397, 0.6911, 0.1273], ["O", "2a", 0.2513, 0.9727, 0.4045], ["O", "2a", 0.2953, 0.4111, 0.4347], ["O", "2a", 0.3109, 0.0274, 0.8189], ["O", "2a", 0.3122, 0.642, 0.6613], ["O", "2a", 0.3357, 0.2551, 0.0503], ["O", "2a", 0.3492, 0.3333, 0.7404]], "relaxed_in": "r²SCAN", "starting_structure": "a calculated one from the Materials Project"}, "ground_state": {"method": "r²SCAN", "program": "dft", "energy_above_hull_meV_per_atom": 1, "band_gap_eV": 5.24, "magnetic_order": "none"}, "notes_on_the_results": {"notes": ["With 2% less and more volume (steps of 0.02 in ln V), and the shape and atoms relaxed, the pressure changes by +1.91 and −1.76 GPa, which is a bulk modulus of 91.8 GPa. Each 1% of volume changes a by 0.40%, b by 0.32% and c by 0.28%, and the angles too.", "The r²SCAN gap changes by +103 meV when squeezed and by −107 meV when stretched, so dE/d ln V is −5.25 eV and dE/dP is 57.2 meV per GPa.", "The least direct gap changes by +100 meV when squeezed and by −104 meV when stretched, so its dE/d ln V is −5.09 eV and its dE/dP is 55.5 meV per GPa."]}, "run_times": {"this_property": ["r²SCAN relaxation in a fixed cell, 7 runs (24 atoms, 112 k-points): from 25 s (3 steps) to 49 s (5 steps) on 16 vCPUs (AMD EPYC), summing to 4.5 min.", "r²SCAN single point with band energies, 3 runs (24 atoms, 24 k-points, bands at 57 k-points): 17 to 22 s each on 16 vCPUs (AMD EPYC), summing to 60 s.", "Together these used 87 vCPU-minutes."]}}